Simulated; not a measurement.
{"formula": "CaCu6As2", "space_group": "P4/mmm", "property": "Bader charges", "method": {"name": "r²SCAN, with Bader's analysis of the density", "program": "our DFT code", "known_error": "In our tests on over 100 crystals, our DFT code's and VASP's mean charges of an element differed by 0.01 e in the median, and by about 0.3 e at most, in perchlorates, where our DFT code's match a calculation with all the electrons."}, "notes": ["Sites are numbered by element in the order of the structure's list, and are given only where an element's atoms differ by 0.05 e or more.", "A Bader charge is not an oxidation state: in a salt it's usually smaller, and in an alloy it also counts how the atoms share the space.", "Our own script averages the atoms' charges, and gives any maximum of the density on a bond between two like atoms of a non-metal or metalloid to those atoms.", "Electrons between the atoms, as in an electride, count as an atom's unless the density has a maximum there."], "values": {"mean_charges_e": {"Ca": 1.46, "Cu": 0.04, "As": -0.85}, "charges_of_unlike_sites_e": {"Cu1": -0.05, "Cu2": 0.05, "Cu3": 0.06}, "mean_basin_volumes_Å3": {"Ca": 14.1, "Cu": 12.5, "As": 23.7}}, "structure": {"cell": {"a": 3.99, "c": 8.587}, "sites": [["Ca", "1a", 0, 0, 0], ["Cu", "1b", 0, 0, 0.5], ["Cu", "1d", 0.5, 0.5, 0.5], ["Cu", "4i", 0, 0.5, 0.3261], ["As", "2h", 0.5, 0.5, 0.1702]], "relaxed_in": "r²SCAN", "starting_structure": "a calculated one from the Alexandria database"}, "ground_state": {"method": "r²SCAN", "program": "our DFT code", "energy_above_hull_meV_per_atom": 46, "magnetic_order": "none"}, "run_times": {"this_property": ["Our DFT code, r²SCAN single point with Bader charges (9 atoms, 648 k-points): 29 s on 4 vCPUs (AMD EPYC)."]}}